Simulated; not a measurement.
{"formula": "BaAs2Te4", "space_group": "Fdd2", "property": "orbital make-up of the electronic states", "method": {"name": "r²SCAN+rVV10, with Löwdin's projections of the states", "program": "our DFT code", "known_error": "In our tests on 61 crystals, our DFT code and VASP agreed within 0.05 eV on a centre and 1 point on a share nine times in ten, but another choice of orbitals often changes a share by 10 to 60% of itself, and typically moves a centre by 0.1 eV, or by 0.3 for an early metal's d and 0.7 for a metal's p."}, "notes": ["Our DFT code projects the states on free atoms' orbitals, made orthogonal by Löwdin's method, and our own script averages over energy, so counts and shares are approximate.", "A shell's centre is the mean energy of the middle 80% of its filled states, over all its element's atoms, and its marks are the means around their 10% and 90% points. Its count includes its share of the bonds, so a formally empty shell has one too.", "Energies are from the valence-band top, and states are counted down to −17 eV. A shell may have gaps between its marks, so its centre is a mean and needn't be a level. Weight in a distant band can pull a mark far out, and the centre too.", "The shares of the highest filled and the lowest empty state are means over any states that are degenerate with them. Those within 0.3 eV can differ, since a flatter band nearby can outweigh that state.", "The rest of the states lies in shells that aren't named, such as most elements' outer s, or in no orbital, as between the atoms. Most metals' empty p shells aren't projected on, so their neighbours' counts and shares take in part of that weight.", "The empty d shell of Ba is projected on for the shares, and not for the counts.", "The d shell of Ba is wide enough to take in part of the neighbours' states, so its weight in the filled states can be too high.", "These states are calculated without spin–orbit coupling, which would split Ba 5p and Te 5p."], "caution": "The crystal's structure or ground state is in some doubt; see the notes after the results.", "structure": {"cell": {"a": 12.512, "b": 23.564, "c": 6.306}, "sites": [["Ba", "8a", 0, 0, 0], ["As", "16b", 0.1534, 0.0809, 0.592], ["Te", "16b", 0.0917, 0.1272, 0.2281], ["Te", "16b", 0.0878, 0.2235, 0.7593]], "relaxed_in": "r²SCAN+rVV10", "starting_structure": "a calculated one from the Alexandria database"}, "values": {"filled_shells": {"Ba 5p": {"electrons_per_atom": 6.0, "centre_eV": -13.41, "lower_mark_eV": -13.8, "upper_mark_eV": -12.9}, "As 4s": {"electrons_per_atom": 1.8, "centre_eV": -11.03, "lower_mark_eV": -13.8, "upper_mark_eV": -5.4}, "As 4p": {"electrons_per_atom": 3.2, "centre_eV": -3.73, "lower_mark_eV": -8.9, "upper_mark_eV": -1.4}, "Te 5s": {"electrons_per_atom": 1.9, "centre_eV": -10.75, "lower_mark_eV": -13.5, "upper_mark_eV": -7.1}, "Te 5p": {"electrons_per_atom": 4.4, "centre_eV": -2.35, "lower_mark_eV": -5.7, "upper_mark_eV": -0.5}}, "shares_within_0.3_eV_of_the_valence_band_top_percent": {"Te 5p": 86, "As 4p": 6, "Ba 5d": 4, "Te 5s": 1, "As 4s": 1, "the rest": 2}, "shares_within_0.3_eV_of_the_conduction_band_bottom_percent": {"Te 5p": 42, "As 4p": 31, "As 4s": 10, "Ba 5d": 8, "Te 5s": 5, "the rest": 4}, "shares_of_the_highest_filled_state_percent": {"Te 5p": 93, "As 4p": 3, "As 4s": 1, "Te 5s": 1, "Ba 5d": 1, "the rest": 2}, "shares_of_the_lowest_empty_state_percent": {"Te 5p": 38, "As 4p": 32, "As 4s": 10, "Ba 5d": 9, "Te 5s": 7, "the rest": 3}}, "ground_state": {"method": "r²SCAN+rVV10", "program": "our DFT code", "energy_above_hull_meV_per_atom": 87, "magnetic_order": "none"}, "notes_on_the_results": {"notes": ["The highest energy at which Ba 5p holds most of the states is −13.08 eV, with no empty range between that and the next filled states.", "The remaining notes are on the crystal's structure and ground state.", "The crystal's relaxation moved far from the starting structure.", "In r²SCAN+rVV10, a gap as narrow as this crystal's is often half the real one, or less."]}, "run_times": {"this_property": ["Our DFT code, r²SCAN+rVV10 single point with density of states, 2 runs (14 atoms, 6×6×6 k-mesh, 10×10×10 k-mesh for the density of states): 2.3 to 2.4 min each on 16 vCPUs (AMD EPYC).", "Of these, the runs added for the analysis of the shells (methods run: r²SCAN+rVV10) used 37 vCPU-minutes.", "Of these, the runs added for the analysis of the band edges (methods run: r²SCAN+rVV10) used 39 vCPU-minutes.", "A calculation may also rest on runs that weren't added for it."]}}